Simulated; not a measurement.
{"formula": "Rh5Pt3", "space_group": "P4/mmm", "property": "magnetic ground state among collinear orders", "method": {"name": "r²SCAN", "program": "dft", "known_error": "On metals with no moment on V to Ni or in an f shell in our tests, it told rightly whether a magnet has a net moment or is an antiferromagnet in 4 of 7, gave moments to 7 of 18 that have no magnetic order, and made weak magnets' moments several times too large. Its competing phases and elements may have used any of our builds. Put on one zero, their energies agreed within 0.13 meV per atom in nine of ten, but about one magnetic run in fifty ended in another state."}, "notes": ["The moments are spins alone, and a site's is that within a sphere whose radius is about 0.4 of its atom's shortest bond.", "A label such as Rh1 counts that element's sites, in the structure's order.", "The values with spin–orbit coupling rest on a further run, with no atom moved and the spins started along c. All the others leave it out.", "The magnetic orders were compared without spin–orbit coupling, which is strong on Rh, and can change which is lowest.", "r²SCAN can give a metal moments that are too large, or that the real one lacks, and can choose the wrong order."], "caution": "Some of these results are doubtful; see the notes after them.", "values": {"magnetic_order": "ferromagnetic", "kind_of_order_is_decided_in_this_method": false, "net_moment_μB_per_formula_unit": 0.22, "magnetisation_T": 0.022, "site_moments_μB": {"Rh1": 0.57, "Rh2": -0.11, "Rh3": -0.18, "Pt1": -0.07, "Pt2": 0.15}, "spin_polarisation_at_fermi_level_percent": -6, "with_spin_orbit": {"sizes_of_spin_moments_μB": {"Rh": {"from": 0.0, "to": 0.5}, "Pt": {"from": 0.01, "to": 0.15}}, "net_spin_moment_μB_per_formula_unit": 0.87}, "without_it_on_the_same_k_points": {"sizes_of_spin_moments_μB": {"Rh": {"from": 0.02, "to": 0.74}, "Pt": {"from": 0.01, "to": 0.23}}, "net_spin_moment_μB_per_formula_unit": 1.46}, "list_of_orders": [{"order": "spins opposed in all of the Rh3–Rh3 pairs at 3.96 Å and all of the Rh1–Rh3 pairs at 6.07 Å", "energy_meV_per_magnetic_atom": -1.9}, {"order": "spins opposed in all of the Rh1–Rh2 pairs at 3.92 Å, none of the Rh3–Rh3 pairs at 3.96 Å and all of the Rh1–Rh3 pairs at 6.07 Å (0.4 μB on Rh)", "energy_meV_per_magnetic_atom": 0}, {"order": "no moments", "energy_meV_per_magnetic_atom": 9.5}]}, "structure": {"cell": {"a": 2.721, "c": 15.476}, "sites": [["Rh", "1a", 0, 0, 0], ["Rh", "2g", 0, 0, 0.2541], ["Rh", "2h", 0.5, 0.5, 0.372], ["Pt", "1b", 0, 0, 0.5], ["Pt", "2h", 0.5, 0.5, 0.1266]], "relaxed_in": "r²SCAN", "starting_structure": "a calculated one from the Alexandria database"}, "ground_state": {"method": "r²SCAN", "program": "dft", "energy_above_hull_meV_per_atom": 4}, "notes_on_the_results": {"notes": ["By their coarse meshes of k-points, the list's energies can be several meV off.", "The polarisation is averaged over about 0.1 eV, and is negative since it favours the minority spin.", "The magnetic order is undecided, since the lowest states are too close to rank with confidence. The values are for one of them.", "This is the lowest state found from 23 collinear starts. The list's distances and energies, per magnetic atom, are from rougher runs with fewer k-points, on the structure relaxed from parallel spins. With the two compared states relaxed and with the full k-points, the best other state lies 0.3 meV per magnetic atom higher. The atoms that count as magnetic here are 1/5 of the Rh.", "Its states at the Fermi level have no value with spin–orbit coupling, since the ground state and the further runs with it and without it don't all have the same net moment, which may or may not be the coupling's doing."]}}